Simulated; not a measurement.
{"formula": "Hf2IrN2", "space_group": "I4/mmm", "property": "magnetic moments under pressure", "method": {"name": "r²SCAN, from cells of slightly less and more volume with the shape and atoms relaxed, at 0 K", "program": "dft", "known_error": "In our tests of r²SCAN on three strongly magnetic metals, the net moment's fall with pressure was within 12% of the measured one in two of them, but three times too small in YFe₂, and in 29 crystals whose d ln m/d ln V was 1 or more, another meta-GGA found no magnetic order in half, and typically differed by a factor of two in the rest."}, "notes": ["The values leave out spin–orbit coupling."], "caution": "The crystal's structure or ground state is in some doubt; see the notes after the results.", "values": {"log_moment_slope_with_log_volume": null, "hydrostatic_bulk_modulus_GPa": 283}, "structure": {"cell": {"a": 3.164, "c": 12.321}, "sites": [["Hf", "4e", 0, 0, 0.3515], ["Ir", "2a", 0, 0, 0], ["N", "4e", 0, 0, 0.1712]], "relaxed_in": "r²SCAN", "starting_structure": "a calculated one, made by putting other elements into a structure from the Materials Project or the Crystallography Open Database and relaxing it with the learned potential PET-OMat"}, "ground_state": {"method": "r²SCAN", "program": "dft", "energy_above_hull_meV_per_atom": 47, "magnetic_order": "ferromagnetic", "kind_of_order_is_decided_in_this_method": false}, "notes_on_the_results": {"notes": ["With 2% less and more volume (steps of 0.02 in ln V), and the shape and atoms relaxed, in the same magnetic order, the pressure changes by +5.90 and −5.41 GPa, which is a bulk modulus of 283 GPa. Each 1% of volume changes a by 0.35% and c by 0.31%.", "The moments are too weak for a slope, at 0.020 μB per atom. From the squeezed cell to the stretched one, the integral of the spin density's size is 0.021, 0.020 and 0.018 μB per atom.", "The remaining notes are on the crystal's structure and ground state.", "The magnetic order is undecided, since the lowest states are too close to rank with confidence. DFT often gives a metal weak moments that the real one lacks, so this one's may not be real."]}, "run_times": {"this_property": ["r²SCAN relaxation in a fixed cell, 7 runs (5 atoms, 1,600 k-points, spin-polarised): from 11 s (3 steps) to 26 s (4 steps) on 16 vCPUs, summing to 2.1 min."]}}